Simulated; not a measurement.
{"formula": "Sr2SnO4", "space_group": "Cmce", "property": "phonon-limited carrier mobility", "of": {"carriers": "electrons"}, "method": {"name": "An attempt at the iterated Boltzmann equation with all phonons and electron–phonon matrix elements in PBEsol at the structure given, dipoles and quadrupoles included, on bands that our own script fitted to HSE06's, without spin–orbit coupling", "program": "ABINIT 10.8.3, and our DFT code for HSE06's bands", "known_error": "In our tests it found imaginary phonons in several crystals that exist at 300 K, among them halides of silver and thallium, and cubic perovskites."}, "notes": ["The remaining notes are on the crystal's structure and ground state.", "The gap in r²SCAN is typically 20 to 30% too narrow, by our tests."], "structure": {"cell": {"a": 5.718, "b": 12.535, "c": 5.807}, "sites": [["Sr", "8f", 0, 0.1469, 0.4873], ["Sn", "4a", 0, 0, 0], ["O", "8e", 0.25, 0.4833, 0.25], ["O", "8f", 0, 0.1628, 0.0468]], "relaxed_in": "r²SCAN", "starting_structure": "a calculated one from the Materials Project"}, "values": {"drift_mobility_300K_cm2_per_V_s": null}, "ground_state": {"method": "r²SCAN", "program": "our DFT code", "energy_above_hull_meV_per_atom": 0, "magnetic_order": "none"}, "notes_on_the_results": {"notes": ["No value is given, since the crystal has imaginary phonons in PBEsol at this structure, which wasn't relaxed in PBEsol. The crystal may distort, or be held by its atoms' own motion, or PBEsol may be wrong at this structure.", "The run's numbers follow all the same, and may be far off. Its mobility at 300 K came out at 71 cm²/(V s) as a mean over directions, with 67 along a, 64 along b and 81 along c. The imaginary phonons, which reach about 9.6i meV, are left out of the scattering. Real phonons near zero energy scatter too strongly, since nothing here stiffens them as the atoms' own motion would at 300 K.", "The electrons lie in one valley at Γ.", "Averaged over the electrons at 300 K, their conductivity mass is 0.39 mₑ as a mean over directions and their density-of-states mass 0.38 mₑ. The mobility and that conductivity mass imply that they lose their momentum every 16 fs.", "With PBEsol's gap widened by 1.71 eV to HSE06's, the electronic permittivity is 3.5 as a mean over directions. The highest phonon has 92 meV.", "With a third as many wavevectors for the carriers, the mobility is 7% higher."]}, "run_times": {"this_property": ["ABINIT, PBEsol search for band valleys with its ground state (14 atoms): 20 min on 32 vCPUs (Intel Xeon).", "ABINIT, PBEsol DFPT electron–phonon coupling with its ground state and iterative Boltzmann mobilities, completed despite an imaginary phonon (14 atoms, 3×3×3 q-mesh, k-meshes up to 40×40×36 near the band edge): 5.1 h on 60 vCPUs (Intel Xeon)."]}}